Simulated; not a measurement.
{"material": "amorphous SnO₂", "defect": "H in place of O", "method": "These results are calculated by density functional theory, in the hybrid HSE06 unless a key names another functional. The film is modelled by 6 periodic cells, with no surface, which were chosen from 8 for a low energy and a wide gap. First the learned potential PET-MAD-S 1.6 quenched them from the melt at about 60 K/ps, with springs to keep hot anions from pairing. r²SCAN then aged each by keeping whichever of over 100 local disturbances lowered it, and r²SCAN+rVV10 relaxed it to zero stress. Plain r²SCAN then relaxed its atoms once more. Each site is a random O atom of a cell. The film only relaxes about the defect, and isn't melted or annealed with it, so an impurity that was there during growth may be bonded otherwise. Our plane-wave PAW DFT code relaxed each charge at fixed volume and spin, first in r²SCAN (500 eV) from distorted starts and from the neighbouring charges' structures, and then in HSE06 (450 eV) from the best of those, at the k-point (¼, ¼, ¼), with Γ too for the band edges. Spin–orbit coupling and zero-point motion are left out. Charged cells have Kumagai and Oba's correction, and vertical levels that of Gake et al., both in our own code, with the film's dielectric constants from perturbation theory in r²SCAN, at Γ in one to three of its cells.", "known_error": "In our tests, mostly on vacancies, H and main-group guests in oxides and nitrides, a site's thermodynamic level in HSE06 moved by 0.05 eV in VASP at the same structures (root mean square), by 0.2 in a cell four times as large, and by 0.2 with 60% more starts, which moved a mean of six sites by 0.1. Most hardly moved, and a few by 1 eV or more. Those starts moved HSE06's vertical levels by 0.4 eV, and formation energies in both HSE06 and r²SCAN by 0.2, apart from two sites in Si₃N₄. Where we compared them, HSE06's gaps of such cells lay from about 1.5 eV under measured ones (SiO₂ and AlN) to about 1 over (Nb₂O₅), so whether a level near an edge is in a real film's gap isn't settled.", "check_against_measurements": "In HSE06, eleven vertical levels in amorphous oxides were 0.9 eV from measured absorption, photoemission and detrapping energies (root mean square), which misses our bar of 0.6, though an absorption also has the attraction that these leave out. The error in a change was 1.2 eV, against 2.1 for predicting none. HSE06's thermodynamic levels in two silicate glasses failed against redox potentials in melts: under 80% of pairs were in order, and changes were worse than predicting none. A melt compensates each charge and these cells don't, and the errors follow the defect's charge, by about 1 eV for each unit.", "definitions": "A level is the Fermi level at which two relaxed charges are equal in energy, whatever barrier lies between them. A vertical level keeps the atoms of its first charge, and has no attraction between electron and hole. Each method's edges are its own highest filled and lowest empty levels of the same cell with nothing added. They can be tail states, and they and the film's own traps can lie on the miscoordinated atoms that a fast quench leaves. U is the level at which a charge gains an electron less that at which it loses one. It is given only at sites where every carrier is on or beside the defect, so its mean needn't be the difference of the mean levels. A carrier counts as spread if under about half of it lies in a sphere of 15 atoms' volume. So small a cell can't hold a shallow, hydrogen-like state. A state with no unpaired electron is spin-restricted. Each method has its own state of each charge, which is the lowest that it found, except that one with a spread carrier has to be 0.7 eV lower to count, and one with a carrier trapped elsewhere 0.5 eV. Charges that weren't tried can be lower, as the film itself can trap further carriers. A bond is any contact within 0.45 Å of the covalent radii's sum that no third atom bridges at over 80°. Formation energies have the Fermi level at the method's own valence edge, and exchange atoms with H₂ molecules and O₂ molecules. They leave out what the glass itself gained, where undoing the defect shows a gain. An atom's spin or share is that in its Voronoi cell.", "charges_tried": ["+1", "0", "−1"], "site": "6 of 6", "place_angstrom": [3.89, 9.91, 4.09], "bonds_of_the_O_that_was_there_in_r2scan": "Sn at 1.98, Sn at 2.07, Sn at 2.10 Å", "the_host_cells_atoms_by_number_of_bonds_in_r2scan": {"O": {"2": 8, "3": 61, "4": 1}, "Sn": {"5": 7, "6": 28}}, "structure_before_relaxing_made_from_the_r2scan_host": {"lattice_angstrom": [[11.036, -0.02, -0.331], [-0.02, 10.767, -0.171], [-0.331, -0.171, 11.378]], "positions_angstrom": {"O1": [4.85, 9.28, 6.89], "O2": [2.71, 6.24, 3.47], "O3": [9.47, 9.41, 8.02], "O4": [6.16, 4.84, 8.57], "O5": [8.44, 7.43, 4.58], "O6": [1.76, 2.31, 2.91], "O7": [10.11, 1.2, 3.82], "O8": [5.57, 9.32, 1.49], "O9": [2.18, 9.19, 8.8], "O10": [1.41, 1.11, 9.73], "O11": [7.77, 2.54, 9.96], "O12": [6.33, 2.31, 7.04], "O13": [0.44, 9.58, 10.88], "O14": [3.7, 8.34, 10.75], "O15": [6.9, 0.8, 0.77], "O16": [3.95, 3.95, 4.07], "O17": [7.13, 0.04, 8.0], "O18": [1.82, 6.3, 9.83], "O19": [2.27, 10.71, 1.93], "O20": [5.94, 9.47, 9.78], "O21": [2.13, 7.87, 5.91], "O22": [10.85, 1.7, 0.72], "O23": [-0.2, 7.07, 3.4], "O24": [8.54, 2.58, 1.86], "O25": [10.04, 9.32, 5.06], "O26": [0.37, 2.41, 6.87], "O27": [5.15, 2.22, 10.38], "O28": [0.41, 4.64, 2.21], "O29": [4.96, 6.5, 1.28], "O30": [3.71, 0.07, 11.08], "O31": [8.27, 8.08, 1.56], "O32": [3.18, 2.52, 0.39], "O33": [0.71, 10.38, 7.2], "O34": [2.19, 5.55, 7.22], "O35": [7.56, 7.76, 10.46], "O36": [3.95, 7.14, 8.32], "O37": [6.51, 0.27, 5.11], "O38": [2.63, 3.28, 8.81], "O39": [7.45, 5.03, 0.3], "O40": [5.82, 8.35, 4.37], "O41": [4.09, 4.14, 6.58], "O42": [0.75, 4.85, 5.16], "O43": [4.21, 1.64, 5.51], "O44": [4.13, 0.46, 8.41], "O45": [6.8, 5.04, 5.98], "O46": [0.28, 3.77, 10.74], "O47": [0.1, 4.55, 8.33], "O48": [8.9, 5.67, 9.53], "O49": [8.75, 3.62, 7.44], "O50": [8.96, 1.18, 6.1], "O51": [8.42, 10.25, 10.65], "O52": [2.62, 5.11, 1.09], "O53": [7.68, 7.57, 7.45], "O54": [9.31, 3.83, 4.5], "O55": [1.39, 0.34, 4.61], "O56": [9.99, 1.33, 8.86], "O57": [6.19, 5.39, 3.31], "O58": [2.34, 7.82, 1.09], "O59": [9.43, 5.92, 6.42], "O60": [4.3, 4.95, 10.26], "O61": [8.78, 5.51, 2.22], "O62": [4.53, 6.48, 5.41], "O63": [-0.05, 7.38, 8.27], "O64": [10.6, 9.62, 1.99], "O65": [6.87, 2.84, 3.99], "O66": [7.91, 10.31, 2.98], "O67": [4.86, 1.07, 2.82], "O68": [10.82, 6.63, 0.1], "O69": [5.52, 3.57, 1.5], "Sn70": [4.28, 5.11, 2.45], "Sn71": [-0.12, 5.76, 9.91], "Sn72": [5.42, 0.49, 6.83], "Sn73": [8.78, 6.56, 0.27], "Sn74": [3.81, 5.01, 8.33], "Sn75": [3.31, 1.68, 9.77], "Sn76": [8.8, 1.57, 0.14], "Sn77": [7.35, 4.09, 2.28], "Sn78": [3.29, 6.45, 11.25], "Sn79": [0.55, 2.72, 8.95], "Sn80": [5.83, 10.04, 3.29], "Sn81": [1.43, 3.25, 1.09], "Sn82": [8.2, 1.77, 7.95], "Sn83": [-0.12, 0.58, 5.96], "Sn84": [6.14, 3.91, 10.3], "Sn85": [9.55, 7.96, 6.49], "Sn86": [3.93, 8.38, 5.34], "Sn87": [5.52, 3.35, 5.45], "Sn88": [7.88, 5.45, 7.72], "Sn89": [11.24, 10.25, 8.74], "Sn90": [9.36, 8.68, 3.19], "Sn91": [6.6, 6.61, 4.8], "Sn92": [8.15, 1.3, 4.24], "Sn93": [7.17, 9.48, 0.36], "Sn94": [10.37, 4.1, 6.19], "Sn95": [4.18, 9.2, 8.94], "Sn96": [2.78, 5.3, 5.3], "Sn97": [0.42, 0.61, 2.7], "Sn98": [1.91, 7.44, 7.88], "Sn99": [3.13, 1.02, 3.88], "Sn100": [5.05, 1.63, 0.93], "Sn101": [2.59, 9.67, 0.28], "Sn102": [7.71, 9.14, 8.89], "Sn103": [1.22, 6.54, 2.03], "Sn104": [10.31, 5.11, 3.42], "H105": [3.89, 9.91, 4.09]}}, "gap_in_hse06_ev": 2.37, "gap_in_r2scan_ev": 1.29, "levels": [{"charges": "+1/0", "above_valence_edge_in_hse06_ev": null, "below_conduction_edge_in_hse06_ev": null, "notes_on_hse06": ["Here there is no value, as a carrier is spread over the cell at charge 0."]}, {"charges": "0/−1", "above_valence_edge_in_hse06_ev": null, "below_conduction_edge_in_hse06_ev": null, "notes_on_hse06": ["Here there is no value, as a carrier is spread over the cell at charge 0 and −1."]}], "states_in_hse06": [{"charge": "+1", "unpaired_electrons": 0, "lowest_of_the_charges_tried_at_fermi_levels": "throughout the gap", "formation_energy_in_hse06_ev": -0.58, "formation_energy_in_r2scan_ev": 0.46, "correction_included_in_hse06_ev": 0.05, "bonds_of_the_added_H": "O at 0.98 Å", "unpaired_electrons_tried_in_either_method": [0], "starts": {"HSE06": 1, "r²SCAN": 7}, "largest_force_ev_per_angstrom": 0.017, "relaxed_positions_of_atoms_that_moved_over_0.15_angstrom": {"O2": [2.62, 6.03, 3.46], "O5": [8.26, 7.64, 4.64], "O7": [10.38, 1.14, 3.8], "O16": [3.98, 3.64, 3.91], "O21": [2.0, 7.61, 6.02], "O24": [8.49, 2.57, 2.03], "O34": [2.14, 5.43, 7.39], "O40": [5.65, 8.53, 4.18], "O41": [4.09, 4.37, 6.39], "O45": [6.73, 5.22, 5.97], "O54": [9.4, 3.64, 4.46], "O55": [1.74, 0.5, 4.72], "O56": [10.06, 1.36, 8.72], "O57": [6.04, 5.4, 3.4], "O61": [8.69, 5.52, 2.35], "O62": [4.4, 6.77, 5.33], "O64": [10.74, 9.53, 2.1], "O66": [8.1, 10.5, 3.02], "O67": [4.75, 0.95, 2.85], "Sn80": [6.1, 10.19, 3.25], "Sn86": [3.7, 8.7, 5.2], "Sn91": [6.4, 6.8, 4.77], "Sn92": [8.41, 1.61, 4.08], "Sn96": [2.61, 5.71, 5.45], "Sn97": [0.52, 0.54, 2.56], "Sn98": [1.86, 7.33, 8.04], "Sn99": [3.24, 1.74, 3.93], "H105": [2.18, 10.42, 4.74]}}, {"charge": "0", "unpaired_electrons": 1, "carriers": "some spread over the cell", "bonds_of_the_added_H": "O at 0.98 Å", "atoms_with_most_spin": [{"atom": "Sn76", "spin": 0.06, "from_the_added_atom_angstrom": 6.6, "bonds": "O at 2.04, O at 2.04, O at 2.10, O at 2.11, O at 2.11 Å"}], "unpaired_electrons_tried_in_either_method": [1], "starts": {"HSE06": 3, "r²SCAN": 13}, "largest_force_ev_per_angstrom": 0.022, "relaxed_positions_of_atoms_that_moved_over_0.15_angstrom": {"O2": [2.62, 6.05, 3.46], "O5": [8.25, 7.66, 4.65], "O7": [10.4, 1.14, 3.8], "O16": [3.96, 3.66, 3.93], "O21": [1.99, 7.59, 6.02], "O24": [8.49, 2.56, 2.04], "O34": [2.14, 5.42, 7.4], "O40": [5.64, 8.52, 4.17], "O41": [4.09, 4.37, 6.41], "O43": [4.27, 1.71, 5.65], "O45": [6.73, 5.22, 5.97], "O54": [9.41, 3.64, 4.46], "O55": [1.75, 0.5, 4.73], "O56": [10.07, 1.35, 8.71], "O57": [6.03, 5.41, 3.4], "O61": [8.68, 5.53, 2.36], "O62": [4.4, 6.76, 5.34], "O64": [10.74, 9.53, 2.08], "O66": [8.11, 10.5, 3.03], "O67": [4.75, 0.96, 2.87], "Sn80": [6.1, 10.19, 3.26], "Sn86": [3.69, 8.69, 5.2], "Sn91": [6.4, 6.81, 4.77], "Sn92": [8.43, 1.62, 4.06], "Sn96": [2.62, 5.69, 5.45], "Sn97": [0.53, 0.54, 2.55], "Sn98": [1.85, 7.31, 8.03], "Sn99": [3.25, 1.75, 3.95], "H105": [2.19, 10.43, 4.76]}}, {"charge": "−1", "unpaired_electrons": 0, "carriers": "some spread over the cell", "bonds_of_the_added_H": "O at 0.98 Å", "unpaired_electrons_tried_in_either_method": [0, 2], "starts": {"HSE06": 1, "r²SCAN": 24}, "largest_force_ev_per_angstrom": 0.024, "relaxed_positions_of_atoms_that_moved_over_0.15_angstrom": {"O2": [2.62, 6.06, 3.46], "O5": [8.25, 7.67, 4.65], "O7": [10.41, 1.14, 3.8], "O16": [3.95, 3.69, 3.97], "O21": [1.98, 7.58, 6.03], "O24": [8.48, 2.56, 2.05], "O33": [0.85, 10.44, 7.16], "O34": [2.14, 5.41, 7.4], "O40": [5.64, 8.53, 4.16], "O41": [4.09, 4.37, 6.42], "O43": [4.26, 1.71, 5.68], "O45": [6.73, 5.23, 5.97], "O54": [9.41, 3.63, 4.47], "O55": [1.75, 0.5, 4.73], "O56": [10.08, 1.35, 8.71], "O57": [6.03, 5.42, 3.4], "O61": [8.67, 5.54, 2.37], "O62": [4.4, 6.77, 5.35], "O64": [10.75, 9.54, 2.08], "O66": [8.11, 10.5, 3.04], "O67": [4.75, 0.97, 2.89], "Sn80": [6.1, 10.2, 3.26], "Sn86": [3.68, 8.69, 5.2], "Sn87": [5.6, 3.42, 5.57], "Sn91": [6.4, 6.81, 4.77], "Sn92": [8.44, 1.64, 4.06], "Sn96": [2.62, 5.68, 5.45], "Sn97": [0.55, 0.54, 2.56], "Sn98": [1.84, 7.31, 8.04], "Sn99": [3.25, 1.76, 3.97], "H105": [2.19, 10.42, 4.75]}}]}